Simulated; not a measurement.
{"film": "amorphous In–Zn oxide (In:Zn = 2:1)", "defect": "one or two trapped holes", "series": "Trapped holes in amorphous In–Zn oxide (In:Zn = 2:1), from site to site", "method": "Plane-wave PAW DFT in our DFT code, at the one k-point (¼, ¼, ¼) and at the film's own fixed lattice. r²SCAN found the structures, with the middle of a smooth cutoff at 330 eV in the searches and then at 540 eV. HSE06, DD-PBE0 and HISS are single points at those structures, at 510 eV. DD-PBE0 has 1/ε∞ = 0.246 of exact exchange, by the film's calculated ε∞, and HISS is a double range-separated hybrid. An even number of electrons was relaxed without spin, and then tested for a lower magnetic state in r²SCAN, but not in the hybrids. \"HSE06, relaxed\" is no single point, but has each structure converged again in HSE06. At each charge DFT relaxed starting structures about the site. Where a first round of those gave a form of the wanted sort, with an even number of electrons, a learned potential proposed more. The lowest form of that sort was taken, which needn't be the lowest in the cell. Where hops were searched, it then settled, step by step, into any lower minimum that it reaches with its charge kept, either over less than 0.2 eV or, if that minimum is no hop away, by a way no higher than its lowest hop. The film wasn't annealed about it. No atom comes or goes, and charge 0 is the perfect film. At +2 two O are bonded, as a peroxide. The first starts lay within about 3.5 Å of the chosen O, and were followed wherever they relaxed to. At +1 one hole is trapped, within 4.2 Å of the chosen O, and may lie on other atoms. A single hole counts as trapped if two atoms have at least 0.45 of its spin in r²SCAN, by Hirshfeld's moments. r²SCAN tends to spread a hole, and to distort the film too little about it. It may find none where a hybrid would, and the hybrids' single points may bind one too weakly. That, or a missed form, would make the correlation energy U too low. So a hole was also relaxed in HSE06 directly, with the metals pushed back from one O near the defect, and the spin set there. It began from r²SCAN's lowest minimum, or from the form with no hole, and r²SCAN's starts may include its result. In \"HSE06, relaxed\", levels and comparisons between sites take the lower of the two forms, unless that hole went over 4.2 Å away. Where it's over 0.1 eV the lower, those comparisons leave out the other methods' values that involve this charge, as a film's means always do. They leave out those values in every method where HSE06's hole didn't stay at the defect, and r²SCAN's lies over 0.2 eV above one that spread or went elsewhere. A formation energy has the Fermi level at the same method's conduction edge and has Kumagai and Oba's correction for a charge's images. A level (q/q′) is the Fermi level at which those charges' lowest forms tie. Unless they say otherwise, levels are counted from the same method's conduction edge in the perfect cell, with its atoms at rest, so a positive one is in the band. The valence edge is that cell's highest filled level, and a level under it means that the holes would rather be in the band. Two charges' forms may lie at different places, and what is calculated from both then includes the energy of that move. The edges are from a 2×2×2 mesh through Γ. Electrons that spread over more than a quarter of the atoms are the band's, and give no value. Atoms' charges and spins, lengths and harmonic wavenumbers are r²SCAN's, the last with all but the defect's own atoms held. A free energy adds the ideal gases, those atoms' modes and an O₂'s spin states, less the chosen O's three modes for each O of the film that those atoms include or replace, and no other change in the film's vibrations or edges. To see whether the glass itself had relaxed, each of r²SCAN's forms was undone and relaxed, which can miss a gain. A form one hop away wasn't, and may include one. It's the end of a hop that was recorded, and others may end lower. In, Ga and Zn count as bonded to O, F or N within 2.65, 2.35 and 2.5 Å, and to Cl within 0.35 more. Two anions are bonded within 2.1 Å, or 2.3 with Cl. A metal's count of O leaves out an added O₂. Its bond to O is broken or made if it passes that length by 0.15 Å on both sides. Coordinates are in Å from the middle of the defect's anions, or from the O that has most of a lone hole, as are a form's distances to the chosen site and to other forms. The film's change leaves out any atom that is added or taken out, with its bonds.", "film's_making": "The film is modelled by 8 cubic, periodic and stoichiometric cells of 168 atoms, with no surface and no hydrogen of their own. A learned potential cooled each from a melt, at 30 K/ps from 1,900 to 700 K, at no pressure. Most compositions were cooled more slowly, but those like this one then tend to crystallise. r²SCAN relaxed the cells to zero pressure, though a cube keeps a shear stress of about 1 GPa, and aged them: it put a vacancy (neutral, and +2) or a proton at each O, or a hydride beside each metal atom, relaxed, undid that and relaxed again, and kept any form that was over 0.04 eV lower with no O–O or metal–metal bond. A wider search can still find lower ones. A sputtered or ALD film isn't made so, and its structure may differ.", "known_errors": "At 30 sites of ten such defects in three compositions, r²SCAN's search was repeated with up to twice the starts and other random shakes. Of their 55 forms, 51 kept their energy within 0.05 eV. The other four differed by 0.3 to 0.5 eV (20 to 35% of r²SCAN's mean gap), two each way, so a search can miss a lower form. In cells four times as large, relaxed again in r²SCAN at the lower cutoff and with no new search, 55 formation energies moved by 0.13 eV, and 39 levels by 0.12 (root mean squares; both about 9% of that gap). Those of charged added O, of two holes and of two trapped electrons moved by up to 0.5. One lone hole spread further there. At the same structures, 16 r²SCAN levels differed in VASP by 0.04 eV, and 47 formation energies by 0.08 (root mean squares; 3 and 6% of that gap). From each method's conduction edge, 27 two-electron levels of added O, and of N, F or Cl in an O's place, lay on average 0.60 eV higher in r²SCAN than in the RPA with G₀W₀'s edge, and 0.42 higher in HSE06 (20 and 14% of G₀W₀'s gap). DD-PBE0's and HISS's differed from the RPA's by 2 and 4% of it (root mean squares).", "lab_check": "No energy or level of this defect in an amorphous film was compared with a measurement, so those and their trends with composition are unchecked. We found no sound measured energy of a peroxide of In, Ga or Zn. In crystals, the enthalpies of making Li₂O₂, SrO₂ and BaO₂ from their metals' oxides and O₂ were compared with measured ones, at 298 K and with r²SCAN's harmonic modes. HSE06's were too high by 0.29 eV for each added O (a root mean square; 49% of their size), which misses our bar of 0.2 eV, DD-PBE0's by 49%, HISS's by 41% and r²SCAN's by 27%. HSE06's changes between metals were off by 17% of the measured changes, within our bar of 50%. In crystalline β-Ga₂O₃ a spin resonance is put down to a hole that traps itself on one O, though that is disputed. r²SCAN's search found none there, which is a miss. HSE06's direct relaxation was added after that, and so doesn't count, but traps one, with its level 0.14 eV (3% of the gap) over the valence edge. HSE06's gap of amorphous InGaZnO₄ is 21% under measured ones, and DD-PBE0's and HISS's are 8 to 9% over.", "cell": {"atoms": "In48 Zn24 O96", "side_Å": 13.02, "film's_density_g/cm³": 6.48}, "site": "cell 4, site 135, an O that was chosen for having the largest share of its cell's highest filled level in r²SCAN", "that_O_in_the_perfect_film": {"its_metals_(and_how_many_O_each_has)": "Zn at 1.91 Å (4 O), Zn at 2.13 Å (5 O), In at 2.14 Å (6 O), In at 2.18 Å (6 O)", "Bader_charge_e": -1.3, "electron's_potential_energy_over_the_mean_at_O_eV": 0.47, "atoms_within_3.5_Å_of_it_xyz": "O 0.00 0.00 0.00; Zn 0.20 -1.51 -1.16; Zn 1.94 0.61 0.63; In -0.99 -0.14 1.89; In -0.61 2.00 -0.64; O 1.57 2.05 -0.65; O 0.99 0.46 2.46; O -1.58 1.91 1.35; O 0.43 -0.49 -2.80; O -1.68 -2.12 -1.20; O -2.82 -0.71 0.86; Zn 1.48 1.10 -2.41; Zn -2.92 -0.41 -1.12; O -2.68 1.62 -1.12; O -0.90 -2.33 2.25; O 1.59 -2.83 -0.99; O 3.17 -0.92 1.00; O -0.36 2.01 -2.84"}, "cell's_gap_eV": {"r²SCAN": 0.88, "HSE06": 1.9, "DD-PBE0": 2.55, "HISS": 2.79, "HSE06, relaxed": 1.97}, "calculated_static_permittivity_in_the_correction": 14.2, "charges": [{"charge": "+2", "starting_structures": "59", "it_is": "a peroxide ion", "bonds": ["O–O at 1.498 Å"], "its_anions": [{"atom": "O", "its_metals_(and_how_many_O_each_has)": "In at 2.21 Å (6 O), In at 2.33 Å (6 O), Zn at 2.47 Å (5 O)", "Bader_charge_e": -0.7}, {"atom": "O", "its_metals_(and_how_many_O_each_has)": "Zn at 1.98 Å (5 O), Zn at 2.09 Å (4 O), In at 2.31 Å (6 O)", "Bader_charge_e": -0.72}], "from_the_chosen_site_Å": 1.28, "film's_change": {"furthest_move": "O by 1.35 Å", "move_over_0.5_Å": "9 O, 2 In and 3 Zn", "bonds_broken": "4 In–O and 4 Zn–O", "bonds_made": "2 In–O and 2 Zn–O"}, "atoms_within_3.5_Å_xyz": "O 0.45 0.49 0.34; O -0.45 -0.49 -0.34; Zn 1.10 -1.19 -1.35; Zn -2.27 0.52 -0.22; In -0.13 0.63 2.47; O -2.08 -0.13 1.67; In -1.22 -2.14 1.09; In 0.20 2.75 -0.21; O 1.42 0.25 -2.51; O -1.85 2.44 -0.56; O 0.04 -1.53 2.79; O -0.63 2.67 1.82; O -1.62 -0.44 -3.05; Zn -0.38 1.15 -3.28; O 2.31 2.62 -0.16", "its_own_atoms'_wavenumbers_cm⁻¹": [850, 494, 383, 309, 268, 225], "formation_energy_eV": {"r²SCAN": 1.64, "HSE06": 1.9, "DD-PBE0": 2.47, "HISS": 2.73, "HSE06, relaxed": 1.99}, "of_which_the_images'_correction_in_r²SCAN_eV": 0.32}, {"charge": "+1", "starting_structures": "11, of which 8 trapped their charge on other atoms and 1 spread the hole over many atoms", "atoms_with_at_least_0.1_of_the_hole's_spin": [{"atom": "O", "its_metals_(and_how_many_O_each_has)": "Zn at 1.97 Å (4 O), Zn at 2.10 Å (5 O), Zn at 2.13 Å (5 O), In at 2.23 Å (6 O)", "Bader_charge_e": -1.11, "spin": 0.35}, {"atom": "O", "its_metals_(and_how_many_O_each_has)": "In at 2.14 Å (6 O), In at 2.15 Å (5 O), Zn at 2.19 Å (5 O)", "Bader_charge_e": -1.1, "spin": 0.34, "from_the_first_Å": 2.54}], "from_the_chosen_site_Å": 4.06, "film's_change": {"furthest_move": "O by 0.55 Å", "move_over_0.5_Å": "1 O", "bonds_broken": "1 In–O", "bonds_made": "1 Zn–O"}, "atoms_within_3.5_Å_xyz": "O 0.00 0.00 0.00; Zn 1.12 0.53 -1.53; Zn -1.37 -1.18 -1.07; Zn 1.32 -0.46 1.61; In -1.42 0.28 1.69; O 0.34 1.45 2.06; O -0.12 -2.67 -0.68; O -2.30 -1.38 0.78; O -0.14 -1.32 2.55; O -1.70 0.28 -2.31; O 2.60 1.30 -0.37; In 1.33 2.69 0.62; Zn 1.84 -2.28 -0.97; O -0.63 3.06 -0.11; O 2.47 -1.90 0.82; O 2.06 -0.91 -2.36; O 0.57 2.00 -2.59; In -0.97 -2.97 1.30; In -1.42 2.49 -1.99", "formation_energy_eV": {"r²SCAN": 0.92, "HSE06": 1.37, "DD-PBE0": 1.67, "HISS": 1.92}, "of_which_the_images'_correction_in_r²SCAN_eV": 0.09, "the_hole_as_it_relaxed_in_HSE06_directly,_with_that_method's_lengths_and_spins": {"atoms_with_at_least_0.1_of_the_hole's_spin": [{"atom": "O", "its_metals_(and_how_many_O_each_has)": "Zn at 1.94 Å (5 O), Zn at 2.00 Å (4 O), In at 2.24 Å (6 O), In at 2.64 Å (6 O)", "spin": 0.55}, {"atom": "O", "its_metals_(and_how_many_O_each_has)": "Zn at 1.96 Å (4 O), Zn at 2.15 Å (5 O), In at 2.20 Å (6 O), In at 2.23 Å (6 O)", "spin": 0.3, "from_the_first_Å": 2.37}, {"atom": "O", "its_metals_(and_how_many_O_each_has)": "Zn at 1.89 Å (4 O), In at 2.08 Å (6 O), In at 2.09 Å (5 O)", "spin": 0.1, "from_the_first_Å": 2.71}], "from_the_chosen_site_Å": 2.5, "from_the_other_charges'_forms_Å": {"+2": 3.6}, "film's_change": {"furthest_move": "O by 0.30 Å"}, "formation_energy_eV": {"HSE06, relaxed": 1.57}}}], "between_the_charges'_forms_in_r²SCAN_Å": {"+2 and +1": 5.3}, "levels_from_the_conduction_edge_eV": {"(+2/0)": {"r²SCAN": -0.82, "HSE06": -0.95, "DD-PBE0": -1.24, "HISS": -1.37, "HSE06, relaxed": -1.0}, "(+2/+1)": {"r²SCAN": -0.72, "HSE06": -0.52, "DD-PBE0": -0.8, "HISS": -0.82, "HSE06, relaxed": -0.42}, "(+1/0)": {"r²SCAN": -0.92, "HSE06": -1.37, "DD-PBE0": -1.67, "HISS": -1.92, "HSE06, relaxed": -1.57}}, "those_levels_over_the_valence_edge_eV": {"(+2/0)": {"r²SCAN": 0.06, "HSE06": 0.95, "DD-PBE0": 1.31, "HISS": 1.42, "HSE06, relaxed": 0.97}, "(+2/+1)": {"r²SCAN": 0.17, "HSE06": 1.37, "DD-PBE0": 1.74, "HISS": 1.97, "HSE06, relaxed": 1.55}, "(+1/0)": {"r²SCAN": -0.04, "HSE06": 0.52, "DD-PBE0": 0.87, "HISS": 0.87, "HSE06, relaxed": 0.4}}, "correlation_energy_U,_the_second_electron's_level_less_the_first's_eV": {"r²SCAN": -0.21, "HSE06": -0.85, "DD-PBE0": -0.87, "HISS": -1.1, "HSE06, relaxed": -1.15}, "notes": ["At charge +2, the film doesn't go back once the defect is undone, but in r²SCAN stays 0.07 eV over where it began.", "At charge +1, relaxing in HSE06 led to another structure, with a move of 0.6 Å, so that has no value.", "In r²SCAN the level (+1/0) is under the valence edge, so that charge's holes would rather be in the band."], "note_on_the_runs": "A run of rough relaxations has up to four, with the time of all and the steps of the longest.", "run_times": ["rough r²SCAN relaxations of a search, in our DFT code, 36 runs (168 atoms): 55 to 1,579 s each on 4 vCPUs (AMD EPYC, Intel Xeon).", "relaxations with a learned potential, and not DFT (168 atoms): 6 s on one shared H100.", "r²SCAN relaxation and single point, in our DFT code, 4 runs (168 atoms): 150 to 377 s each on 8 vCPUs (AMD EPYC, AMD EPYC 9755).", "single points in HSE06, DD-PBE0, HISS, with the search for lower states, in our DFT code, 2 runs (168 atoms): 45 to 128 s each on one H100.", "HSE06 relaxation and single point, in our DFT code, 3 runs (168 atoms): 22 to 80 s each on one H100.", "r²SCAN force constants by finite differences, in our DFT code, 2 runs (168 atoms): 472 to 644 s each on 8 vCPUs (AMD EPYC 9755).", "single points in HSE06, DD-PBE0, HISS, with the search for lower states, in our DFT code (168 atoms): 42 s on one H200.", "HSE06 relaxation and single point, in our DFT code (168 atoms): 23 s on one H200.", "single points in r²SCAN, HSE06, DD-PBE0, HISS, with the search for lower states, in our DFT code (168 atoms): 123 s on one H200.", "single points in HSE06, with the search for lower states, in our DFT code (168 atoms): 38 s on one H200."]}